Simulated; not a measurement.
{"formula": "NaYGe2Br8", "space_group": "P-1", "property": "effective masses", "method": {"name": "r²SCAN+rVV10 without spin–orbit coupling or phonons, as the bare bands' conductivity masses, averaged over each edge's carriers at 300 K", "program": "The DFT code and BoltzTraP2 26.3.1", "known_error": "In our tests against HSE06 with spin–orbit coupling, r²SCAN's mean masses were 8% off for the electrons of 12 semiconductors and 13% off for the holes of nine, which were mostly too light."}, "notes": ["A carrier's mass is the harmonic mean over directions.", "The distance to the next band is the least at one k-point, among the states within 0.1 eV of the edge.", "Coordinates of k are in the reciprocal axes of the conventional cell.", "The remaining notes are on the crystal's structure and ground state.", "The gap of a halide in r²SCAN+rVV10 is typically 25 to 35% too narrow, by our tests."], "values": {"electron_mass_mₑ": 0.61, "electron_masses_by_direction_mₑ": {"along [1−10]": 0.22, "at 13° from [110]": 3.2, "at 12° from c": 9.1}, "electron_density_of_states_mass_mₑ": 1.7, "effective_density_of_conduction_states_at_300_K_per_cm3": 5.7e+19, "conduction_bottom_at": "zone-boundary point k = (0.5, 0, −0.5)", "distance_to_the_next_conduction_band_eV": 0.12, "hole_mass_mₑ": 1.2, "hole_masses_by_direction_mₑ": {"at 20° from [1−10]": 0.52, "at 27° from a": 2.1, "at 16° from c": 5.2}, "hole_density_of_states_mass_mₑ": 1.9, "effective_density_of_valence_states_at_300_K_per_cm3": 6.5e+19, "valence_top_at": "zone-boundary point k = (0.5, 0, −0.5)", "distance_to_the_next_valence_band_eV": 0.04}, "structure": {"cell": {"a": 6.395, "b": 6.92, "c": 8.342, "alpha": 88.97, "beta": 90.01, "gamma": 88.55}, "sites": [["Na", "1a", 0, 0, 0], ["Y", "1b", 0, 0, 0.5], ["Ge", "2i", 0.4781, 0.473, 0.2411], ["Br", "2i", 0.2369, 0.829, 0.2594], ["Br", "2i", 0.2401, 0.3344, 0.4804], ["Br", "2i", 0.2654, 0.8595, 0.745], ["Br", "2i", 0.2604, 0.3511, 0.0163]], "relaxed_in": "r²SCAN+rVV10", "starting_structure": "a calculated one from the Alexandria database"}, "ground_state": {"method": "r²SCAN+rVV10", "program": "dft", "energy_above_hull_meV_per_atom": 31, "magnetic_order": "none"}, "run_times": {"this_property": ["r²SCAN+rVV10 single point with band energies, 5 runs (12 atoms, 36 k-points): from 10 s (bands at 74 k-points) to 30 s (bands at 320 k-points) on 16 vCPUs (Intel Xeon), summing to 1.8 min.", "r²SCAN+rVV10 single point with band energies (12 atoms, 36 k-points, bands at 1 k-point): 15 s on 4 vCPUs (Intel Xeon).", "BoltzTraP2, band interpolation and Boltzmann transport (12 atoms, 4 bands, 590 irreducible k-points): 5 s on 4 vCPUs (AMD EPYC).", "Together these used 29 vCPU-minutes."]}}